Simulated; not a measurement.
{"formula": "Mg14CrVO16", "space_group": "Pmmm", "property": "relaxed structure and formation energy", "method": {"name": "r²SCAN+U (U = 1 eV on Cr and 1 eV on V)", "program": "dft", "known_error": "On oxides and halides with a U in our tests, it missed measured formation enthalpies by 0.03 eV per atom and volumes by 1% on average. Its competing phases and elements may have used any of our builds. Put on one zero, their energies agreed within 0.13 meV per atom in nine of ten, but about one magnetic run in fifty ended in another state."}, "notes": ["A learned potential took the relaxation's first steps, and DFT finished it. No distortion of lower symmetry was looked for, except any that an order of spins or orbitals brings, so the crystal may be unstable against one.", "The hull is built from a list of measured and predicted phases of these elements, in the same method. Most of those were relaxed by a learned potential and then loosely by DFT, which in a few left the potential's cell as it was.", "The energies of the metals with a U, and of O₂, F₂ and Cl₂, each have a shift that is fitted to measured formation enthalpies.", "A label such as Mg1 counts that element's sites, in the structure's order.", "The formation energy is relative to hcp Mg, Cr's fitted energy, V's fitted energy and O₂'s fitted energy.", "In our tests on oxides, the gap in r²SCAN with a U missed measured ones by 0.5 eV on average, and was about as often too wide as too narrow.", "r²SCAN+U can choose the wrong magnetic order, or give one to a crystal that really has none."], "caution": "Some of these results are doubtful; see the notes after them.", "structure": {"cell": {"a": 4.22, "b": 8.384, "c": 8.556}, "sites": [["Mg", "1a", 0, 0, 0], ["Mg", "1c", 0, 0, 0.5], ["Mg", "2o", 0.5, 0.2502, 0], ["Mg", "2p", 0.5, 0.2493, 0.5], ["Mg", "2s", 0.5, 0, 0.2501], ["Mg", "2t", 0.5, 0.5, 0.252], ["Mg", "4u", 0, 0.2507, 0.2517], ["Cr", "1e", 0, 0.5, 0], ["V", "1g", 0, 0.5, 0.5], ["O", "1b", 0.5, 0, 0], ["O", "1d", 0.5, 0, 0.5], ["O", "1f", 0.5, 0.5, 0], ["O", "1h", 0.5, 0.5, 0.5], ["O", "2m", 0, 0.2508, 0], ["O", "2n", 0, 0.2432, 0.5], ["O", "2q", 0, 0, 0.248], ["O", "2r", 0, 0.5, 0.2574], ["O", "4v", 0.5, 0.2503, 0.2496]], "relaxed_in": "r²SCAN+U (U = 1 eV on Cr and 1 eV on V)", "before_relaxation": {"source": "a calculated one from the Materials Project", "space_group": "Pmmm", "cell": {"a": 4.275, "b": 8.488, "c": 8.679}, "sites": [["Mg", "1a", 0, 0, 0], ["Mg", "1c", 0, 0, 0.5], ["Mg", "2o", 0.5, 0.249, 0], ["Mg", "2p", 0.5, 0.2492, 0.5], ["Mg", "2s", 0.5, 0, 0.2505], ["Mg", "2t", 0.5, 0.5, 0.252], ["Mg", "4u", 0, 0.2502, 0.2515], ["Cr", "1e", 0, 0.5, 0], ["V", "1g", 0, 0.5, 0.5], ["O", "1b", 0.5, 0, 0], ["O", "1d", 0.5, 0, 0.5], ["O", "1f", 0.5, 0.5, 0], ["O", "1h", 0.5, 0.5, 0.5], ["O", "2m", 0, 0.2491, 0], ["O", "2n", 0, 0.2428, 0.5], ["O", "2q", 0, 0, 0.2485], ["O", "2r", 0, 0.5, 0.2563], ["O", "4v", 0.5, 0.2502, 0.2495]]}}, "values": {"formation_energy_eV_per_atom": -2.884, "energy_above_hull_meV_per_atom": 46, "band_gap_eV": 1.2, "density_g_per_cm3": 3.84, "volume_Å3_per_atom": 9.46, "magnetic_order": "antiferromagnetic", "kind_of_order_is_decided_in_this_method": true, "net_moment_μB_per_formula_unit": 0.0, "dimensions_of_bonding": 3, "is_polar": false, "nearest_neighbours_Å": {"Mg–O": 2.04, "V–O": 2.08, "Cr–O": 2.09}, "neighbours": {"Mg1, Mg2, Mg3, Mg4, Mg5, Mg6 and Mg7": "6 O at 2.04 to 2.16 Å [MgO₆ octahedron]", "Cr": "6 O (2 at 2.09, 2 at 2.11 and 2 at 2.20 Å) [CrO₆ octahedron]", "V": "6 O (2 at 2.08, 2 at 2.11 and 2 at 2.15 Å) [VO₆ octahedron]", "O1, O2, O7 and O9": "6 Mg at 2.09 to 2.16 Å", "O3": "4 Mg (2 at 2.09 and 2 at 2.16 Å) and 2 Cr at 2.11 Å", "O4": "4 Mg (2 at 2.10 and 2 at 2.12 Å) and 2 V at 2.11 Å", "O5": "1 Cr at 2.09 Å and 5 Mg (1 at 2.10, 2 at 2.11 and 2 at 2.15 Å)", "O6": "5 Mg (1 at 2.04, 2 at 2.11 and 2 at 2.13 Å) and 1 V at 2.15 Å", "O8": "1 V at 2.08 Å, 4 Mg (2 at 2.09 and 2 at 2.11 Å) and 1 Cr at 2.20 Å"}, "shortest_distances_of_other_pairs_Å": {"Mg–Mg": 2.97, "Mg–Cr": 2.97, "Mg–V": 2.98}, "lowest_mixture_of_other_formulas": [{"formula": "MgO", "space_group": "Fm-3m", "share_of_atoms": 0.833, "formation_energy_eV_per_atom": -3.047, "structure_is_from": "the Materials Project"}, {"formula": "MgV2O4", "space_group": "I4_1/a", "share_of_atoms": 0.109, "formation_energy_eV_per_atom": -2.7, "structure_is_from": "the Materials Project"}, {"formula": "MgCr2O4", "space_group": "Fd-3m", "share_of_atoms": 0.036, "formation_energy_eV_per_atom": -2.621, "structure_is_from": "the Materials Project"}, {"formula": "Cr", "share_of_atoms": 0.021}], "energy_above_that_mixture_meV_per_atom": 46}, "notes_on_the_results": {"notes": ["Through its 6 O, each Mg shares edges with 8 to 12 Mg, 0 to 2 Cr and 0 to 2 V, and corners with 4 to 6 Mg (Mg–O–Mg 177 to 180°), 0 to 2 Cr and 0 to 2 V. Through its 6 O, Cr shares edges with 12 Mg, and corners with 2 Mg, 2 Cr (Cr–O–Cr 180°) and 2 V. Through its 6 O, V shares edges with 12 Mg, and corners with 2 Mg, 2 Cr and 2 V (V–O–V 180°).", "No other structure of this formula was found to lie lower.", "The lowest calculated mixture of competing phases rests on the fitted energy of Cr, with which that metal's compounds are usually off by 0.1 eV for each of its atoms, and seldom by over 0.3. Alloys and other metal-rich compounds of Cr are left out in r²SCAN+U, and one of them might lower the mixture.", "Occupations of the d shells' natural orbitals, out of 1 for each spin, with U = 1 eV on Cr and 1 eV on V: Cr, majority 1.00, 0.99 × 2, 0.98, 0.22 and minority 0.16, 0.12, 0.07, 0.06 × 2; V, majority 0.99 × 2, 0.98, 0.17, 0.15 and minority 0.16, 0.13, 0.06 × 3.", "The electrons with a U may settle in several states, and this is the lowest that a search found in this cell.", "Whether the band gap is direct is left open, since the calculated cell, of 64 atoms, is nearly 32 copies of a smaller one, whose bands it folds together."]}, "run_times": {"relaxation_and_ground_state": ["The learned potential PET-OMat, first guess at the structure, which DFT may not use (32 atoms): 7 s on 4 vCPUs (AMD EPYC).", "r²SCAN+U single point, 5 runs (spin-polarised): from 18 s (32 atoms, 32 k-points) to 1.7 min (64 atoms, 72 k-points) on 4 vCPUs, summing to 4.8 min.", "r²SCAN+U single point, 2 runs (spin-polarised): 9 s (32 atoms, 32 k-points) and 16 s (64 atoms, 3×3×3 k-mesh, light settings) on 16 vCPUs (AMD EPYC).", "r²SCAN+U search for the lowest filling of the orbitals, 2 runs (spin-polarised, light settings): 34 s (64 atoms, 6 k-points) and 44 s (32 atoms, 8 k-points) on 4 vCPUs (Intel Xeon 6975P-C).", "r²SCAN+U relaxation, 2 runs (spin-polarised, 6 steps): 20 s (32 atoms, 72 k-points) and 33 s (64 atoms, 3×3×3 k-mesh) on 16 vCPUs (AMD EPYC).", "r²SCAN+U single point, 17 runs (spin-polarised, light settings): from 11 s (32 atoms, 72 k-points) to 43 s (128 atoms, 24 k-points) on 16 vCPUs (AMD EPYC), summing to 6.4 min.", "r²SCAN+U single point with band energies, 2 runs (64 atoms, 72 k-points, spin-polarised): 68 s (bands at 32 k-points) and 86 s (bands at 47 k-points) on 16 vCPUs (AMD EPYC).", "Together these used 3.1 vCPU-hours."]}}